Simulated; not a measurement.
{"formula": "Pd5Ga2Ge", "space_group": "Pbam", "property": "plasma frequency and Fermi velocity", "method": {"name": "r²SCAN", "program": "The DFT code and BoltzTraP2 26.3.1", "known_error": "In our tests on 28 metals, its plasma frequencies missed the measured ones by 13% in the median and were mostly too high, most of all in the magnets Fe and FeSn, at 1.7 and 2.6 times the measured."}, "notes": ["BoltzTraP2 interpolated the bands from 1020 irreducible k-points. The sums over the Fermi surface are at 300 K, without spin–orbit coupling. The plasma frequency is Drude's, unscreened. All electrons are taken to have one mean free path λ, which isn't calculated. Correlations that make electrons heavier are left out."], "values": {"plasma_frequency_eV": 4.29, "rms_fermi_velocity_1e5_m_per_s": 5.27, "resistivity_times_mean_free_path_1e-16_ohm_m2": 15.0, "lowest_plasma_frequency_eV": 3.69, "highest_plasma_frequency_eV": 4.85, "resistivity_times_mean_free_path_along_best_axis_1e-16_ohm_m2": 12.0, "resistivity_times_mean_free_path_along_worst_axis_1e-16_ohm_m2": 18.8}, "structure": {"cell": {"a": 5.593, "b": 10.493, "c": 4.04}, "sites": [["Pd", "2a", 0, 0, 0], ["Pd", "4g", 0.1191, 0.2753, 0], ["Pd", "4h", 0.1809, 0.5992, 0.5], ["Ga", "4h", 0.1206, 0.8463, 0.5], ["Ge", "2c", 0, 0.5, 0]], "relaxed_in": "r²SCAN", "starting_structure": "a calculated one from the Alexandria database"}, "ground_state": {"method": "r²SCAN", "program": "dft", "energy_above_hull_meV_per_atom": 44, "magnetic_order": "none"}, "notes_on_the_results": {"notes": ["The plasma frequency is 4.85 eV along c, 4.24 along a and 3.69 along b, with a root mean square of 4.29. On their own k-mesh, these sums have 0.38 states per eV and atom at the Fermi level.", "The resistivity times λ is 12.0 × 10⁻¹⁶ Ω m² along c, 15.6 along a and 18.8 along b, with a harmonic mean of 15.0."]}, "run_times": {"this_property": ["r²SCAN single point with band energies, 8 runs (16 atoms, 192 k-points): from 12 s (bands at 64 k-points) to 63 s (bands at 510 k-points) on 16 vCPUs, summing to 5.3 min.", "BoltzTraP2, band interpolation and Boltzmann transport, 4 runs (16 atoms): from 5 s (7 bands, 64 irreducible k-points) to 10 s (9 bands, 1,020 irreducible k-points) on 4 vCPUs (AMD EPYC), summing to 28 s.", "Together these used 87 vCPU-minutes."]}}